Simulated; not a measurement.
{"formula": "LiMn3S6", "space_group": "C2/m", "property": "electric field gradients and quadrupole couplings", "method": {"name": "r²SCAN", "program": "dft", "known_error": "These runs use the DFT code's usual PAW data, as the ground state did."}, "notes": ["The gradients are for atoms at rest. Vzz is the tensor's principal value of largest size. A coupling is the size of eQVzz/h, for the isotope's tabulated quadrupole moment Q (Stone, IAEA, INDC(NDS)-0833, 2021). A site's number counts its element's sites in the structure's order.", "The gradients are those of the magnetic state, whose order, uneven filling of the orbitals or slight distortion can give a site a gradient or an asymmetry that the structure's symmetry forbids. Where it makes a site's atoms differ, the largest is given. An NQR line leaves out the hyperfine field of that order, which would split it.", "The remaining notes are on the crystal's structure and ground state.", "r²SCAN can give a metal moments that are too large, or that the real one lacks, and can choose the wrong order."], "caution": "Some of these results are doubtful; see the notes after them.", "structure": {"cell": {"a": 6.006, "b": 10.175, "c": 6.508, "beta": 108.87}, "sites": [["Li", "2a", 0, 0, 0], ["Mn", "2d", 0, 0.5, 0.5], ["Mn", "4h", 0, 0.1648, 0.5], ["S", "4i", 0.2192, 0, 0.7249], ["S", "8j", 0.2433, 0.3326, 0.709]], "relaxed_in": "r²SCAN", "starting_structure": "a calculated one, made by putting other elements into a structure from the Materials Project or the Crystallography Open Database and relaxing it with the learned potential PET-OMat"}, "values": {"sites": {"Li": {"Vzz_1e21_V_per_m2": -0.09, "asymmetry": 0.05, "isotope": "7Li", "quadrupole_coupling_size_MHz": 0.085, "highest_NQR_line_MHz": 0.043}, "Mn1": {"Vzz_1e21_V_per_m2": -0.94, "asymmetry": 0.0, "Vzz_axis": "towards a neighbouring S", "isotope": "55Mn", "quadrupole_coupling_size_MHz": 7.51, "highest_NQR_line_MHz": 2.25}, "Mn2": {"Vzz_1e21_V_per_m2": -0.34, "asymmetry": 0.9, "Vzz_axis": "along b", "isotope": "55Mn", "quadrupole_coupling_size_MHz": 2.72, "highest_NQR_line_MHz": 0.732}, "S1": {"Vzz_1e21_V_per_m2": -6.18, "asymmetry": 0.32, "isotope": "33S", "quadrupole_coupling_size_MHz": 10.4, "highest_NQR_line_MHz": 5.28}, "S2": {"Vzz_1e21_V_per_m2": -2.89, "asymmetry": 0.8, "isotope": "33S", "quadrupole_coupling_size_MHz": 4.85, "highest_NQR_line_MHz": 2.67}}}, "ground_state": {"method": "r²SCAN", "program": "dft", "energy_above_hull_meV_per_atom": 16, "magnetic_order": "ferromagnetic", "kind_of_order_is_decided_in_this_method": false}, "notes_on_the_results": {"notes": ["By Löwdin's projections in the DFT code, Mn1's d orbitals hold 5.34 electrons, and dxy + dx²−y² − (dxz + dyz)/2 − dz² is −0.16, with z along the axis of Vzz; Mn2's d orbitals hold 5.37 electrons, and dxy + dx²−y² − (dxz + dyz)/2 − dz² is −0.01, with z along the axis of Vzz. These counts move charge from anions to cations, so they compare only between sites with like neighbours, and to about 0.03 electron. A positive imbalance makes Vzz more positive, but uneven p orbitals, which aren't counted, often outweigh it.", "At Li, S1 and S2, a coarser mesh of k-points may change the gradient by up to a quarter, or by 0.04 × 10²¹ V/m² where it is small.", "Where the asymmetry is near 1, Vzz's sign and axis say little.", "The remaining notes are on the crystal's structure and ground state.", "The ground state's bands, in r²SCAN, touch or overlap only slightly, and that functional can close a real gap."]}, "run_times": {"this_property": ["r²SCAN single point with electric field gradients (10 atoms, 2,112 k-points, spin-polarised): 93 s on 16 vCPUs (Intel Xeon).", "r²SCAN single point with electric field gradients on a coarser k-mesh as a check (10 atoms, 1,089 k-points, spin-polarised): 2.0 min on 16 vCPUs (Intel Xeon).", "r²SCAN single point (10 atoms, 240 k-points, spin-polarised): 17 s on 16 vCPUs (AMD EPYC).", "Together these used 61 vCPU-minutes."]}}